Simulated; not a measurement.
{"step": "Si–O + HF → Si–F + H–O", "site": "one of the stack's own Si–O bonds", "place": "0.6 Å into the Si₀.₇₅Ge₀.₂₅ from interface 1, strained Si₀.₇₅Ge₀.₂₅(001) under SiO₂", "stack": "SiO₂ on strained Si₀.₇₅Ge₀.₂₅(001)", "series": ["the reactions of one bond (at Si104–O144, one of the stack's own Si–O bonds) in a stack of SiO₂ on strained Si₀.₇₅Ge₀.₂₅(001), by the reagent", "the step X–Y + HF → X–F + H–Y (X and Y are the bond's own atoms), at the bonds of one interface in a stack of SiO₂ on strained Si₀.₇₅Ge₀.₂₅(001), at interface 1, strained Si₀.₇₅Ge₀.₂₅(001) under SiO₂"], "model": "The clean cell has 208 atoms and is 10.9 × 10.9 Å in the plane. It repeats 18 Å of Si₀.₇₅Ge₀.₂₅ and 12 Å of amorphous SiO₂, with no vacuum. In the plane the Si₀.₇₅Ge₀.₂₅ has r²SCAN's lattice constant of Si (a = 5.444 Å). The alloy is ordered, but its atoms that bond to the film's anions are all Si, and so are those that bear H. Its band edges are those of a 16-atom cell of another order, which in r²SCAN lay within 0.06 eV (about 10% of the gap) of the mean of six random 64-atom ones. The film is one small, fully bonded network of about 2.2 g/cm³, which stands in for the glass. The channel's atoms with one, two and three bonds to O number 2, 5 and 2 at interface 1, and 2, 5 and 0 at interface 2. The cell has the bonds of a model of SiO₂ on Si(001). That is one of 48 networks that were annealed by switching bonds under a model of springs, with six H atoms on chosen sorts of site. The learned potential PET-MAD relaxed the lowest, and r²SCAN chose among eight for a low energy, a clean gap, a small field in the channel and a usual density. The cell was aged until 47 anneals and pushes with PET-MAD proposed nothing that r²SCAN put 0.01 eV lower. r²SCAN then relaxed its atoms and its period. A real interface has many local structures, and this is only one. The disorder of so small a cell leaves a built-in field of about 0.5 V/nm in the film, in HSE06, which shifts its levels with depth. The alloy's order has two planes of pure Si and two of half Ge in turn, which a trend with depth will follow. The three planes beside interface 2 have no Ge.", "method": "Plane-wave PAW DFT in our DFT code, with waves that fade out about a cutoff of 510 eV and end at 561, the one k-point (¼, ¼, ¼) and 0.01 eV of Gaussian smearing. A model of springs sketched routes for this step, with its possible partners and the sides from which they meet. PET-MAD and another learned potential followed those, and proposed 2 routes. The meta-GGA r²SCAN took a single point at each one's top, and relaxed the ends of each, with all atoms free in a fixed lattice. It ran a climbing-image nudged elastic band of five inner images on 1 of them. The screened hybrid HSE06 then relaxed that route's ends and band again. The values in the double range-separated hybrid HISS are single points on HSE06's structures. The values in r²SCAN+rVV10 and the GGA RPBE are single points on r²SCAN's structures. The periodic images of each stage's fitted dipole are removed by this study's own model of layered dielectrics. Every functional's start, top and end were solved with a search for lower electronic states. This is one step at one site of one model, and another mechanism can be lower. The energies have no vibrations, tunnelling or temperature.", "known_errors": "Against 10 measured activation energies of H₂'s reaction with dangling bonds and of the H's loss, with zero-point terms, HSE06 was 0.35 eV off on average (16% of their size). That missed our marks, but beat predicting no change between like cases. The others' mean misses were: HISS 0.36 eV (17%), r²SCAN 0.39 eV (18%). At the Si and Ge of a channel, its barriers counted from H₂ in the gas were on average 0.33 eV too low (21%), and its energies to free an H atom 0.48 eV too high (18%). Some of the measured barriers count from H₂ dissolved in the oxide, which could move that first error by 0.1 eV (6%) either way. Those are all in Si, SiGe, SiC or SiO₂, and no other material's, passivant's or step's energy was checked. In 162 cases drawn at random, a wider search from another seed found a top over 0.1 eV lower in r²SCAN for 11, by up to 1.05 eV (65% of its barrier). In 124 cases, VASP's r²SCAN barrier on the same structures differed by 0.01 eV on average (0.9%).", "conventions": "The reaction energy is the end's less the start's. Each is this route's own local minimum, with the reactants or the products side by side, and their lowest form can lie well under it. Atoms keep their numbers in the clean stack, but for added ones and the site's own H, which follow those, and z runs across the layers. Each near atom is given in one periodic image, so a bond may cross the cell's edge. An IAO charge is an atom's charge in our DFT code's intrinsic atomic orbitals.", "bonds_in_HSE06": {"broken": ["Si104–O144", "F209–H210"], "formed": ["Si104–F209", "O144–H210"]}, "barrier_eV": {"HSE06": 1.02, "HISS": 1.08, "r²SCAN": 1.04, "r²SCAN+rVV10": 1.05, "RPBE": 0.96}, "reverse_barrier_eV": {"HSE06": 0.41, "HISS": 0.47, "r²SCAN": 0.36, "r²SCAN+rVV10": 0.36, "RPBE": 0.26}, "reaction_energy_eV": {"HSE06": 0.61, "HISS": 0.61, "r²SCAN": 0.68, "r²SCAN+rVV10": 0.69, "RPBE": 0.69}, "eV over the neutral site alone and HF in the gas": {"start": {"HSE06": 0.22, "HISS": 0.19, "r²SCAN": -0.04, "r²SCAN+rVV10": -0.22, "RPBE": 0.56}, "top": {"HSE06": 1.24, "HISS": 1.27, "r²SCAN": 1.01, "r²SCAN+rVV10": 0.83, "RPBE": 1.52}, "end": {"HSE06": 0.83, "HISS": 0.8, "r²SCAN": 0.64, "r²SCAN+rVV10": 0.48, "RPBE": 1.26}}, "agreement_of_the_functionals": {"spread_of_the_barrier": "0.12 eV, or 12% of HSE06's barrier", "all_give_the_reaction_energy_one_sign": true}, "paths": {"HSE06": {"distance_along_it_angstrom": [0.0, 0.56, 1.09, 1.7, 2.3, 2.98, 3.63], "uncorrected_energy_eV": [0.0, 0.06, 0.4, 1.02, 0.76, 0.64, 0.61], "lengths_angstrom": {"Si104–O144": [1.69, 1.7, 1.73, 1.84, 1.97, 2.16, 2.29], "Si104–F209": [3.15, 2.95, 2.58, 2.1, 1.74, 1.68, 1.66], "O144–H210": [1.83, 1.62, 1.45, 1.06, 0.98, 0.97, 0.96], "F209–H210": [0.94, 0.95, 0.98, 1.33, 1.73, 1.8, 1.83]}}, "r²SCAN": {"distance_along_it_angstrom": [0.0, 0.52, 1.2, 1.75, 2.41, 3.05, 3.6], "uncorrected_energy_eV": [0.0, 0.05, 0.5, 1.04, 0.78, 0.7, 0.68], "lengths_angstrom": {"Si104–O144": [1.69, 1.7, 1.75, 1.84, 2.0, 2.16, 2.25], "Si104–F209": [3.17, 2.99, 2.53, 2.11, 1.73, 1.69, 1.67], "O144–H210": [1.88, 1.66, 1.41, 1.06, 0.98, 0.97, 0.97], "F209–H210": [0.94, 0.95, 1.0, 1.36, 1.77, 1.81, 1.85]}}}, "hydrogen's_vibrations_in_r²SCAN": {"moving_atoms_with_all_others_held": ["H210"], "harmonic_modes_per_cm": {"start": [574, 705, 3509], "top": [855, 1012, 2280], "end": [344, 1055, 3591]}, "note": "The top's unstable mode needs atoms that are held here, so it isn't among these, and the top's zero-point term keeps a mode too many.", "zero_point_energy_to_add_eV": {"barrier": {"H": -0.04, "D": -0.028}, "reverse_barrier": {"H": -0.052, "D": -0.037}, "reaction_energy": {"H": 0.012, "D": 0.009}}}, "rates": {"about": "Estimates as (kT/h) exp(−barrier/kT), with any zero-point term above, and with no entropy or tunnelling. They are for atoms that already lie as at that end, so the supply of a reactant isn't in them. A barrier under 0.15 eV has none, nor has a path with no top between its ends, or an end that is held or that lies over a dip. The isotope ratio is from the harmonic partition functions of the modes above. An error of 0.1 eV is a factor of 18 at 125 °C, and of 6 at 400 °C.", "forward at 125 °C": {"log10_per_second": {"HSE06": 0.5, "HISS": -0.2, "r²SCAN": 0.3, "r²SCAN+rVV10": 0.1, "RPBE": 1.3}, "spread_in_decades": 1.5, "rate_over_that_with_D_for_every_moving_H": 1.5}, "forward at 400 °C": {"log10_per_second": {"HSE06": 5.8, "HISS": 5.4, "r²SCAN": 5.7, "r²SCAN+rVV10": 5.6, "RPBE": 6.3}, "spread_in_decades": 0.9, "rate_over_that_with_D_for_every_moving_H": 1.3}, "reverse at 125 °C": {"log10_per_second": {"HSE06": 8.4, "HISS": 7.6, "r²SCAN": 9.0, "r²SCAN+rVV10": 9.0, "RPBE": 10.3}, "spread_in_decades": 2.7, "rate_over_that_with_D_for_every_moving_H": 1.8}, "reverse at 400 °C": {"log10_per_second": {"HSE06": 10.5, "HISS": 10.0, "r²SCAN": 10.8, "r²SCAN+rVV10": 10.8, "RPBE": 11.6}, "spread_in_decades": 1.6, "rate_over_that_with_D_for_every_moving_H": 1.4}}, "electrons_in_HSE06": {"gap of Si₀.₇₅Ge₀.₂₅, eV": 0.91, "start": {"iao_charges": {"F209": -0.48, "H210": 0.46, "Si104": 0.99, "O144": -0.88}}, "top": {"iao_charges": {"F209": -0.6, "H210": 0.42, "Si104": 1.02, "O144": -0.77}}, "end": {"iao_charges": {"F209": -0.54, "H210": 0.41, "Si104": 1.04, "O144": -0.81}}}, "ends_in_HSE06": {"start": [{"atom": "F209", "bonds_angstrom": {"H210": 0.94}}, {"atom": "H210", "bonds_angstrom": {"F209": 0.94}}, {"atom": "Si104", "bonds_angstrom": {"O196": 1.631, "O144": 1.688, "Si96": 2.297, "Si89": 2.315}, "bond_angles_degrees": [107.5, 107.8, 107.8, 108.2, 112.1, 113.2]}, {"atom": "O144", "bonds_angstrom": {"Si101": 1.677, "Si104": 1.688}, "bond_angles_degrees": [136.6]}], "end": [{"atom": "F209", "bonds_angstrom": {"Si104": 1.658}}, {"atom": "H210", "bonds_angstrom": {"O144": 0.965}}, {"atom": "Si104", "bonds_angstrom": {"F209": 1.658, "O196": 1.664, "Si96": 2.31, "Si89": 2.355}, "bond_angles_degrees": [89.3, 101.7, 102.5, 105.2, 114.0, 137.5]}, {"atom": "O144", "bonds_angstrom": {"H210": 0.965, "Si101": 1.66}, "bond_angles_degrees": [110.7]}]}, "near_atoms_in_HSE06_angstrom": {"start": {"H210": [-0.05, -0.64, 0.67], "O144": [0.28, 0.42, -0.79], "F209": [0.03, -1.37, 1.25], "Si104": [1.38, -0.65, -1.5], "Si101": [-0.76, 1.62, -1.31], "O174": [-2.35, -0.39, 0.95], "O171": [-1.2, 2.51, -0.02], "O196": [2.15, -1.44, -0.3], "O173": [1.26, 1.72, 2.25], "O169": [-1.03, 0.54, 3.02], "Si105": [-2.81, -1.77, 0.15], "Si96": [0.16, -2.19, -2.69], "Si122": [0.5, 0.83, 3.39], "Si135": [-2.48, 0.08, 2.5], "Ge103": [-1.19, -3.18, -0.96], "O197": [3.11, 1.76, 0.3], "Ge93": [-2.5, 0.52, -2.57], "O179": [1.32, -0.55, 3.54], "Si138": [2.85, 1.79, 1.89], "Si131": [2.58, -2.69, 0.65], "Si89": [2.81, 0.41, -2.97], "O204": [2.89, -2.14, 2.13], "O191": [1.49, -3.91, 0.67], "Si94": [0.3, 3.13, -2.78], "Si134": [2.86, -0.88, 3.15], "Si125": [-0.07, -4.33, 0.9], "O107": [3.85, 1.39, -2.17], "O201": [-0.3, -4.07, 2.5]}, "top, those over 0.1 Å from the start": {"H210": [0.0, 0.0, 0.0], "O144": [0.32, 0.62, -0.8], "F209": [0.3, -1.23, 0.4], "Si104": [1.39, -0.77, -1.34], "Si101": [-0.81, 1.77, -1.4], "O174": [-2.26, -0.44, 0.96], "O196": [2.54, -1.55, -0.46], "O179": [1.29, -0.62, 3.42], "Si131": [2.68, -2.75, 0.64], "Si89": [2.74, 0.37, -2.89]}, "end, those over 0.1 Å from the start": {"H210": [0.21, 0.77, -0.04], "O144": [0.24, 0.88, -1.0], "F209": [1.06, -0.81, 0.31], "Si104": [1.6, -0.94, -1.26], "Si101": [-0.95, 1.92, -1.51], "O174": [-2.13, -0.52, 1.0], "O171": [-1.38, 2.62, -0.1], "O196": [2.68, -2.11, -0.77], "O169": [-1.04, 0.5, 3.12], "Si122": [0.52, 0.73, 3.37], "Ge93": [-2.57, 0.57, -2.63], "O179": [1.28, -0.69, 3.33], "Si131": [2.78, -2.99, 0.6], "Si89": [2.77, 0.38, -2.81], "O204": [2.99, -2.16, 1.97], "O191": [1.54, -4.03, 0.75], "Si94": [0.26, 3.29, -2.9], "Si134": [2.85, -0.95, 3.02]}}, "run_times": ["r²SCAN relaxation in our DFT code (208 atoms): 37 s on 16 vCPUs (AMD EPYC).", "r²SCAN single point with a search for lower states in our DFT code, 4 runs (208 to 210 atoms): 97 to 524 s each on 16 vCPUs (AMD EPYC, Intel Xeon).", "sketches of the reaction's routes from a model of springs: 3 s on 2 vCPUs (AMD EPYC).", "searches for saddles and their ends with a learned potential, and not DFT (210 atoms): 14 s on one shared H100.", "r²SCAN single point in our DFT code, 2 runs (210 atoms): 32 to 35 s each on 16 vCPUs (Intel Xeon).", "r²SCAN relaxation of a reaction's end in our DFT code, 4 runs (210 atoms): 60 to 517 s each on 16 vCPUs (AMD EPYC, Intel Xeon).", "search of the reaction's routes with the learned potential PET-MAD (210 atoms): 643 s on 16 vCPUs (AMD EPYC).", "r²SCAN elastic band in our DFT code (210 atoms): 563 s on 16 vCPUs (Intel Xeon).", "HSE06 relaxation in our DFT code (208 atoms): 221 s on 16 vCPUs (AMD EPYC).", "HSE06 single point with a search for lower states in our DFT code (208 atoms): 34 s on one H100.", "HSE06 relaxation of a reaction's end in our DFT code, 2 runs (210 atoms): 238 to 389 s each on 16 vCPUs (AMD EPYC, Intel Xeon).", "HSE06 elastic band in our DFT code (210 atoms): 1,193 s on 32 vCPUs (AMD EPYC).", "HSE06 single point with a search for lower states in our DFT code, 3 runs (210 atoms): 458 to 585 s each on 32 vCPUs (AMD EPYC).", "HISS single point with a search for lower states in our DFT code, 3 runs (210 atoms): 405 to 1,040 s each on 32 vCPUs (AMD EPYC, Intel Xeon).", "HISS single point with a search for lower states in our DFT code (208 atoms): 58 s on one H200.", "RPBE single point with a search for lower states in our DFT code, 4 runs (208 to 210 atoms): 51 to 190 s each on 16 vCPUs (AMD EPYC, Intel Xeon).", "r²SCAN+rVV10 single point with a search for lower states in our DFT code, 4 runs (208 to 210 atoms): 75 to 216 s each on 16 vCPUs (AMD EPYC, Intel Xeon).", "r²SCAN displacements of hydrogen in our DFT code, 3 runs (210 atoms): 115 to 150 s each on 16 vCPUs (AMD EPYC)."]}